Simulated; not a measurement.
{"material": "amorphous SiO₂/largely crystalline HfO₂ with an oxide layer of 50% Ac and 50% Ce, at 3.6×10¹⁴ cations/cm²", "family": "thinner and thicker dipole layers between amorphous silica and largely crystalline hafnia", "design": {"dopant": "Ce", "codopant": "Ac", "share": 50, "cations": 4}, "added_cations_1e14_per_cm2": {"Ac": 1.81, "Ce": 1.81}, "method": "Learned potentials made this structure. NEP89 quenched the two films, and PET-MAD relaxed them, and then, with every mass set to 25 u, melted the middle of the stack at 5000 K, held it at 3200 K for 4.5 ps, cooled it to 1400 K in 9 ps and then to 100 K, and relaxed it. r²SCAN at 500 eV (PAW, Γ point, dipole correction) then relaxed it for up to 12 steps, towards 0.12 eV/Å. Atoms tagged 0 stayed where the potentials put them, and those tagged 2 moved as one body. The undoped stacks' and crystalline oxides' values were calculated beforehand in the DFT code, with the same PAW files. A threshold shift is the vacuum step of a blank, which is the same stack with a layer of HfO₂, less this stack's. The blank's layer has as many cations as this one. What HSE06 adds to the blank is taken from a blank with eight. No cell was tested for whether bonds still join the silica to the hafnia.", "check_against_measurements": "At this dose the method failed its check. With La, Al and Y, mean shifts from the blank were 0.165 V off, where predicting no shift gives 0.166, though the three came out in the measured order. From the stack with no layer, which wasn't the check's zero, they were 0.05 V off. The measured values were interpolated or scaled from other doses, and the other elements and quantities are unchecked at this one. No measured shift was compared for Ac. No measured shift was compared for Ce.", "limits": "There is no silicon channel, gate metal or fixed charge, and the layer was put at the interface by hand. The potentials have no explicit long-range electrostatics. PET-MAD's energies favour large dipoles more than r²SCAN's do, so it probably exaggerates differences between layers. The slab's free faces can set its gap. The melt's height is fixed by an assumed volume for each oxide, which the added thickness mostly repeats.", "note": "This is one small glass. Its step scatters from glass to glass by 0.6 to 1.2 V, depending on the layer, so only the mean of many is a prediction. A state's shares are as the DFT code divides it among the atoms, and another division would give other shares.", "zero_of_the_shifts": "The blank only adds HfO₂ to HfO₂, which should shift nothing, yet its vacuum step lies 0.21 ± 0.05 V from that of the stack with no layer, for an unknown cause. So the zero of these shifts is unsure by about that much, and those from the blank were mostly more negative than the measured ones.", "threshold_shift_of_all_cells_V": {"mean": -0.385, "standard_error": 0.079, "cells": 124, "mean_from_the_stack_with_no_layer": -0.179}, "r2SCAN": {"vacuum_step_hafnia_less_silica_eV": -1.8, "slab_gap_eV": 0.986, "highest_filled_state_shares": {"Si": 0.03, "O": 0.94, "Hf": 0.02, "Ce": 0.01, "Ac": 0.01}, "lowest_empty_state_shares": {"Si": 0.0, "O": 0.03, "Hf": 0.0, "Ce": 0.97, "Ac": 0.0}, "threshold_shift_V": -0.135, "largest_force_left_eV_per_angstrom": 0.076, "dopants": {"Ac": {"effective_coordination_number": 6.47, "oxygen_bond_angstrom": 2.567, "share_of_its_oxygens_on_Si": 0.54, "share_of_its_oxygens_on_Hf": 0.54}, "Ce": {"effective_coordination_number": 3.08, "oxygen_bond_angstrom": 2.101, "share_of_its_oxygens_on_Si": 0.44, "share_of_its_oxygens_on_Hf": 0.44}}, "Si_O_Si_bridges": 44, "oxygens_on_one_Si": 9, "O_O_bonds": 0}, "structure_from_the_learned_potentials": {"cell_angstrom": [10.5, 10.5, 28.0], "elements": "Si O O O O Si Si O O O Si O Si O O Si Si O Si Si O O O O O O O Si O O Si O O O O O O O Si O Si Si O O Si O Si O O O O Si O O O O Si O O O Si O O Si O O Si O O Si Si Si O Hf Hf O O O O O O O O Hf O Hf O O O O O Hf O Hf O Hf O O O O O Hf Hf O O Hf Hf O O O O O Hf Hf O O O O Hf Hf O O O O Hf Hf O O O O Hf Hf O O Hf Hf O Hf Hf O O O Hf O O O O O Ce O Ce Ac Ac O O", "tags": "00000101101101110010101010110010110000110110010101101101111000011010010022122212111111222121212112212111221211122211112212211211122222211221221111111111111", "positions_angstrom": [[2.89, 8.423, 5.728], [7.888, 6.806, 6.076], [8.286, 2.009, 7.055], [9.665, 8.575, 5.58], [4.387, 8.602, 5.153], [9.072, 2.17, 11.512], [6.776, 9.222, 8.61], [4.161, 3.723, 9.638], [8.883, 4.321, 15.014], [8.072, 8.752, 7.746], [0.398, 10.298, 12.517], [9.149, 6.928, 10.411], [1.938, 3.24, 6.795], [6.511, 10.114, 9.878], [5.555, 8.712, 14.129], [7.969, 6.396, 9.453], [1.843, 8.073, 8.269], [3.144, 2.26, 6.316], [9.234, 6.968, 12.033], [1.388, 6.0, 6.27], [5.711, 2.057, 10.543], [4.971, 0.527, 5.563], [8.786, 8.416, 12.49], [1.742, 9.541, 5.371], [0.063, 6.053, 12.362], [8.966, 5.626, 8.264], [7.2, 5.197, 10.325], [7.306, 4.724, 11.866], [0.643, 9.047, 7.728], [0.4, 2.81, 6.491], [0.619, 1.469, 9.989], [2.182, 4.626, 6.032], [3.436, 3.671, 17.123], [6.02, 4.33, 12.762], [7.006, 9.18, 5.318], [5.868, 2.868, 6.007], [1.496, 6.551, 7.801], [10.315, 5.756, 5.972], [2.412, 8.179, 11.493], [6.809, 7.566, 9.243], [8.16, 8.385, 6.151], [6.754, 0.84, 10.883], [8.194, 1.382, 10.422], [10.125, 0.452, 6.1], [8.85, 5.644, 6.641], [2.198, 1.909, 10.192], [0.329, 9.528, 6.19], [2.225, 8.197, 9.839], [4.987, 1.571, 8.067], [9.52, 1.169, 12.72], [2.568, 6.655, 12.034], [9.874, 1.693, 7.072], [10.361, 2.723, 10.727], [3.749, 8.954, 12.037], [2.157, 7.042, 5.293], [3.731, 8.914, 17.157], [4.161, 9.312, 13.611], [1.888, 4.581, 10.77], [2.869, 8.94, 14.539], [5.635, 9.435, 7.483], [4.702, 1.822, 6.474], [6.578, 3.609, 8.369], [3.113, 8.473, 7.345], [1.565, 5.381, 12.182], [1.108, 8.815, 12.18], [1.97, 3.516, 8.38], [2.562, 3.483, 9.844], [10.328, 1.296, 8.557], [8.047, 4.34, 6.177], [5.373, 2.783, 9.121], [7.188, 3.207, 6.899], [5.518, 9.542, 5.869], [3.563, 2.189, 21.02], [0.062, 0.719, 22.413], [3.559, 5.196, 18.544], [7.058, 2.189, 21.024], [5.307, 4.676, 22.789], [5.313, 7.117, 22.84], [3.924, 1.249, 17.816], [5.314, 9.926, 22.786], [10.447, 9.001, 16.83], [7.099, 3.802, 17.055], [8.812, 8.727, 19.129], [3.4, 9.982, 18.704], [6.61, 0.691, 12.459], [0.137, 4.752, 18.731], [0.059, 4.717, 20.832], [0.057, 7.44, 21.027], [0.067, 9.968, 20.828], [8.509, 7.248, 15.21], [1.815, 9.923, 22.784], [5.262, 7.646, 17.486], [3.56, 4.717, 20.834], [2.032, 2.293, 17.591], [0.06, 2.191, 21.026], [7.061, 5.049, 18.702], [1.69, 5.904, 18.476], [3.56, 7.438, 21.03], [8.808, 4.676, 22.788], [9.114, 6.04, 18.271], [7.064, 7.436, 21.021], [1.328, 9.924, 15.16], [8.746, 7.659, 17.091], [1.798, 3.453, 19.247], [1.814, 1.865, 22.836], [3.563, 0.719, 22.411], [5.267, 2.652, 17.179], [8.806, 7.121, 22.847], [5.38, 9.14, 19.134], [6.719, 1.302, 17.744], [8.713, 3.625, 19.176], [3.566, 9.963, 20.829], [7.061, 5.97, 22.416], [8.809, 3.306, 21.315], [5.368, 3.723, 19.006], [1.799, 8.74, 19.235], [5.407, 2.777, 15.157], [6.942, 6.415, 17.082], [7.059, 0.721, 22.415], [8.81, 8.556, 21.312], [9.089, 0.729, 18.532], [1.808, 4.673, 22.788], [8.814, 9.929, 22.78], [5.35, 6.343, 19.099], [8.629, 2.315, 17.315], [1.81, 8.554, 21.312], [4.264, 0.489, 13.701], [1.593, 0.666, 18.662], [1.486, 0.694, 13.386], [5.308, 1.869, 22.842], [5.309, 3.308, 21.314], [5.313, 8.554, 21.313], [1.804, 7.115, 22.842], [7.061, 9.966, 20.831], [0.056, 5.969, 22.418], [7.252, 10.147, 18.72], [0.114, 3.28, 17.217], [1.811, 3.307, 21.312], [3.557, 5.968, 22.42], [4.11, 6.191, 16.927], [8.808, 1.869, 22.842], [7.061, 4.714, 20.833], [0.125, 9.803, 18.708], [8.885, 1.463, 15.629], [8.006, 5.973, 12.667], [1.783, 4.29, 13.341], [10.254, 9.687, 14.03], [7.144, 8.979, 17.075], [4.868, 2.353, 13.224], [1.524, 1.259, 15.936], [7.314, 5.359, 14.984], [0.219, 2.765, 14.381], [7.781, 9.71, 14.172], [0.359, 0.16, 10.867], [8.317, 3.453, 12.106]]}, "structure_after_r2SCAN": {"cell_angstrom": [10.5, 10.5, 28.0], "elements": "Si O O O O Si Si O O O Si O Si O O Si Si O Si Si O O O O O O O Si O O Si O O O O O O O Si O Si Si O O Si O Si O O O O Si O O O O Si O O O Si O O Si O O Si O O Si Si Si O Hf Hf O O O O O O O O Hf O Hf O O O O O Hf O Hf O Hf O O O O O Hf Hf O O Hf Hf O O O O O Hf Hf O O O O Hf Hf O O O O Hf Hf O O O O Hf Hf O O Hf Hf O Hf Hf O O O Hf O O O O O Ce O Ce Ac Ac O O", "tags": "00000101101101110010101010110010110000110110010101101101111000011010010022122212111111222121212112212111221211122211112212211211122222211221221111111111111", "positions_angstrom": [[2.89, 8.423, 5.728], [7.888, 6.806, 6.076], [8.286, 2.009, 7.055], [9.665, 8.575, 5.58], [4.387, 8.602, 5.153], [9.132, 2.243, 11.5], [6.776, 9.222, 8.61], [4.178, 3.76, 9.604], [9.159, 4.624, 15.046], [8.072, 8.752, 7.746], [0.512, 10.338, 12.49], [9.219, 7.05, 10.332], [1.938, 3.24, 6.795], [6.604, 10.17, 9.859], [5.735, 8.849, 14.088], [8.019, 6.449, 9.44], [1.843, 8.073, 8.269], [3.144, 2.26, 6.316], [9.416, 7.132, 11.94], [1.388, 6.0, 6.27], [5.7, 2.081, 10.521], [4.971, 0.527, 5.563], [9.034, 8.599, 12.4], [1.742, 9.541, 5.371], [0.246, 6.22, 12.243], [8.966, 5.626, 8.264], [7.321, 5.242, 10.347], [7.487, 4.846, 11.893], [0.643, 9.047, 7.728], [0.4, 2.81, 6.491], [0.657, 1.482, 9.967], [2.182, 4.626, 6.032], [3.75, 4.049, 17.019], [6.205, 4.468, 12.793], [7.006, 9.18, 5.318], [5.868, 2.868, 6.007], [1.496, 6.551, 7.801], [10.315, 5.756, 5.972], [2.586, 8.284, 11.446], [6.815, 7.589, 9.266], [8.16, 8.385, 6.151], [6.808, 0.923, 10.831], [8.207, 1.559, 10.38], [10.125, 0.452, 6.1], [8.85, 5.644, 6.641], [2.238, 1.926, 10.176], [0.329, 9.528, 6.19], [2.287, 8.258, 9.815], [4.987, 1.571, 8.067], [9.552, 1.219, 12.692], [2.784, 6.755, 11.951], [9.874, 1.693, 7.072], [10.439, 2.756, 10.722], [3.931, 9.075, 11.974], [2.157, 7.042, 5.293], [4.047, 9.333, 17.054], [4.335, 9.428, 13.553], [1.966, 4.638, 10.751], [3.041, 9.084, 14.48], [5.635, 9.435, 7.483], [4.702, 1.822, 6.474], [6.578, 3.609, 8.369], [3.113, 8.473, 7.345], [1.74, 5.528, 12.123], [1.306, 8.909, 12.172], [1.97, 3.516, 8.38], [2.586, 3.507, 9.83], [10.328, 1.296, 8.557], [8.047, 4.34, 6.177], [5.363, 2.799, 9.096], [7.188, 3.207, 6.899], [5.518, 9.542, 5.869], [3.879, 2.628, 20.925], [0.378, 1.158, 22.318], [3.842, 5.575, 18.437], [7.374, 2.627, 20.929], [5.623, 5.115, 22.695], [5.629, 7.556, 22.746], [4.203, 1.637, 17.742], [5.63, 10.364, 22.691], [10.766, 9.355, 16.775], [7.336, 4.207, 16.953], [9.125, 9.121, 19.039], [3.702, 10.382, 18.611], [6.697, 0.84, 12.422], [0.456, 5.126, 18.627], [0.375, 5.156, 20.738], [0.373, 7.879, 20.932], [0.383, 10.407, 20.734], [8.821, 7.55, 15.16], [2.131, 10.362, 22.689], [5.552, 8.038, 17.393], [3.876, 5.156, 20.739], [2.309, 2.67, 17.443], [0.376, 2.63, 20.932], [7.336, 5.44, 18.621], [1.985, 6.304, 18.366], [3.876, 7.877, 20.935], [9.124, 5.115, 22.693], [9.438, 6.421, 18.167], [7.381, 7.875, 20.926], [1.578, 10.194, 15.094], [9.083, 8.044, 17.034], [2.13, 3.857, 19.134], [2.13, 2.303, 22.741], [3.879, 1.157, 22.316], [5.544, 3.006, 17.13], [9.122, 7.56, 22.753], [5.691, 9.533, 19.042], [7.014, 1.726, 17.757], [9.002, 4.037, 19.082], [3.882, 10.402, 20.734], [7.377, 6.409, 22.322], [9.125, 3.745, 21.22], [5.665, 4.119, 18.946], [2.107, 9.161, 19.147], [5.662, 2.847, 15.118], [7.252, 6.822, 17.033], [7.375, 1.16, 22.32], [9.126, 8.995, 21.217], [9.392, 1.125, 18.43], [2.124, 5.112, 22.694], [9.13, 10.368, 22.686], [5.626, 6.746, 19.014], [8.908, 2.719, 17.228], [2.126, 8.993, 21.217], [4.402, 0.614, 13.66], [1.889, 1.082, 18.565], [1.597, 0.841, 13.268], [5.624, 2.308, 22.748], [5.625, 3.747, 21.22], [5.629, 8.993, 21.219], [2.12, 7.554, 22.747], [7.377, 10.405, 20.737], [0.372, 6.408, 22.323], [7.563, 10.537, 18.62], [0.4, 3.626, 17.145], [2.127, 3.745, 21.218], [3.873, 6.407, 22.325], [4.428, 6.569, 16.822], [9.124, 2.308, 22.747], [7.378, 5.153, 20.738], [0.433, 10.227, 18.624], [9.107, 1.759, 15.601], [8.203, 6.133, 12.631], [1.992, 4.507, 13.33], [10.461, 9.811, 14.049], [7.475, 9.383, 16.96], [5.096, 2.462, 13.2], [1.821, 1.572, 15.816], [7.613, 5.718, 14.978], [0.372, 2.954, 14.208], [8.001, 9.937, 14.124], [0.375, 0.181, 10.848], [8.488, 3.568, 12.162]]}, "run_times": ["melt and quench of 2 cells with the learned potential PET-MAD, 64 runs (155 atoms): 1,849 to 4,348 s each on 4 vCPUs (AMD EPYC, Intel Xeon).", "r²SCAN relaxation, 128 runs (155 atoms): 403 to 8,822 s each on 16 vCPUs (AMD EPYC, Intel Xeon).", "HSE06 single point, 4 runs (155 atoms): 722 to 1,228 s each on 16 vCPUs (AMD EPYC, Intel Xeon)."]}